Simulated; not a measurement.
{"formula": "Na2Cu(CO3)(PO4)", "space_group": "P2_1/m", "property": "magnetic ground state among collinear orders", "method": {"name": "r²SCAN", "program": "dft", "known_error": "On insulators without a U in our tests, it told rightly whether a magnet has a net moment or is an antiferromagnet in 124 of 135, missed measured ordered moments by 0.4 μB on average, and gave an order to 9 of 22 that really have none. Its competing phases and elements may have used any of our builds. Put on one zero, their energies agreed within 0.13 meV per atom in nine of ten, but about one magnetic run in fifty ended in another state."}, "notes": ["The moments are spins alone, and a site's is that within a sphere whose radius is about 0.4 of its atom's shortest bond.", "A label such as O1 counts that element's sites, in the structure's order."], "caution": "Some of these results are doubtful; see the notes after them.", "values": {"magnetic_order": "antiferromagnetic", "kind_of_order_is_decided_in_this_method": true, "net_moment_μB_per_formula_unit": 0.0, "site_moments_μB": {"Cu": [0.97, -0.97], "O1": [0.17, -0.17], "O2": [0.06, -0.06], "O3": [0.08, -0.08], "O4": [0.15, -0.15], "O5": [0.07, -0.07], "O6": [0.07, -0.07]}, "list_of_orders": [{"order": "the ground state's order (spins opposed in half of the Cu–Cu pairs at 4.68 Å, none at 5.10 Å and half at 7.35 Å)", "energy_meV_per_magnetic_atom": -43}, {"order": "spins opposed in half of the Cu–Cu pairs at 4.68 Å, all at 5.10 Å and half at 7.35 Å", "energy_meV_per_magnetic_atom": -41}, {"order": "spins opposed in all of the Cu–Cu pairs at 4.68 Å, none at 5.10 Å and none at 7.35 Å", "energy_meV_per_magnetic_atom": -0.1}, {"order": "spins opposed in all of the Cu–Cu pairs at 4.68 Å, none at 5.10 Å and all at 7.35 Å", "energy_meV_per_magnetic_atom": -0.1}, {"order": "parallel spins", "energy_meV_per_magnetic_atom": 0}]}, "structure": {"cell": {"a": 5.103, "b": 6.376, "c": 8.891, "beta": 91.3}, "sites": [["Na", "4f", 0.2398, 0.0111, 0.2586], ["Cu", "2e", 0.2134, 0.25, 0.8544], ["C", "2e", 0.2737, 0.25, 0.5806], ["P", "2e", 0.7112, 0.25, 0.0748], ["O", "2e", 0.0455, 0.25, 0.6408], ["O", "2e", 0.3088, 0.25, 0.4431], ["O", "2e", 0.408, 0.25, 0.0516], ["O", "2e", 0.465, 0.25, 0.6799], ["O", "2e", 0.839, 0.25, 0.9205], ["O", "4f", 0.2032, 0.5586, 0.8305]], "relaxed_in": "r²SCAN", "starting_structure": "a calculated one from the Materials Project"}, "ground_state": {"method": "r²SCAN", "program": "dft", "energy_above_hull_meV_per_atom": 7}, "notes_on_the_results": {"notes": ["By their coarse meshes of k-points, the list's energies can be several meV off.", "Spins are opposed in half of the Cu–Cu pairs at 4.68 Å and in half at 5.01 Å. The spins form alternating (012) layers, 3.6 Å apart.", "This is the lowest state found from 11 collinear starts. The list's distances and energies, per Cu, are from rougher runs with fewer k-points, on the structure relaxed from parallel spins. With the two compared states relaxed and with the full k-points, this state lies 42 meV per Cu below parallel spins. The list leaves out further states, from 0.0 up.", "Without a U, the gap in r²SCAN of a compound with moments on an open d shell can be several times too narrow."]}}